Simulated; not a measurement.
{"property": "hyperfine couplings of a paramagnetic defect, as ESR and ENDOR would see them", "host": "β-Ga₂O₃", "formula": "Ga2O3", "defect": "Ca on a site of Ga next to Zr on a site of Ga", "symbol": "Ca_Ga–Zr_Ga", "charge": 1, "spin_S": "1/2", "lies_on": "site 2 of Ga's 2 kinds (6 O at a mean 2.00 Å in the crystal) and site 2 of Ga's 2 kinds (6 O at a mean 2.00 Å in the crystal)", "method": "Every coupling is calculated by DFT, and not measured, in the plane-wave PAW program VASP 6.6.1 (a patched build), with the tensors as in Szász, Hornos, Marsman and Gali (Phys. Rev. B 88, 075202). Each is under its method's name: the screened hybrid HSE06; DD-PBE0, an unscreened hybrid with a share of 1/ε∞ = 0.265 of exact exchange (with ε∞ from r²SCAN in our DFT code); the meta-GGA r²SCAN; or the GGA PBEsol. With less exact exchange a trapped carrier tends to spread further. The cell has 170 sites, on r²SCAN's lattice from our DFT code, with the Γ point alone, a cutoff of 405 eV and the PAW files Ca_sv_GW, Ga_d_GW, O and Zr_sv_GW. The starting structure and the spin came from an earlier search over sites, shapes and spins, in r²SCAN and HSE06 in our DFT code. HSE06 relaxed it at that spin, aiming at forces under 0.05 eV/Å. Each method was then made self-consistent at that one structure and spin, from HSE06's orbitals. The contact term includes VASP's perturbative term for the core's polarisation at O, which VASP finds with a GGA's potential in every method. It leaves out the frozen core's polarisation at Ca, Ga and Zr. The calculation is scalar-relativistic, with no spin–orbit coupling, and so has no g shift and no orbital term. It has no vibrations either. Nuclear spins, moments and abundances are from EasySpin's table, after Stone (IAEA INDC(NDS)-0658 and 0650).", "lab_check": "For nuclei other than transition-metal guests' own, the method passed its check against 73 measured couplings of 45 centres: HSE06's median error in a coupling's size was 7%, with 65 within 30%. DD-PBE0's was 7%, r²SCAN's 10% and PBEsol's 19%. HSE06's median error in 16 measured quadrupole couplings' sizes was 8%, and 58 of 71 centres had the point group of their source's model. Signs weren't checked, and many of the measured values were read from abstracts or from others' tables. Another 8 measured centres have no finished calculation.", "known_error": "In tests in HSE06 on a few centres, the largest coupling of the atom with the most spin changed by up to 7% in a cell twice as large (5 centres, in SiC, AlN, Si₃N₄ and HfO₂), by up to 3% with a higher cutoff and finer grids (9 centres), and by under 1% when relaxed further (10). In the first two of those tests, weaker couplings changed by up to 11% and 6%. All of those were at the Γ point. For five more centres in smaller cells of InGaZnO₄, In₂O₃ and ZnO, three of them at a mean-value point, the higher cutoff and finer grids changed none by over 4%. In narrower gaps the spin reaches further, and the errors are larger: for Se⁺ in Si, in PBEsol, 512 sites on a mesh changed the nearest Si's coupling by about 20%, and a weaker one by over a factor of two. Each PAW file was tested on a few small radicals or free ions, against all-electron X2C in PySCF in the same functional, with the coupling's operator by our own code. Each isotope below has VASP's error in a for the worst test with s-like spin, and for the worst with pure p or d spin, whose a comes from polarisation alone, where there was such a test. Those errors are percentages of the all-electron HSE06 value, and a positive one lies on the side away from zero. With p or d spin, much of r²SCAN's and PBEsol's difference from HSE06 in a is this error in the core's treatment, so b and the atoms' spins compare the functionals more fairly. The field gradients weren't tested in that way. Quadrupole couplings of B, Zn, Ga, Ge and In may be somewhat off. Searching 61 defects again, with three times the random moves, found a lower state at 7 of their 183 stable charges (4%).", "definitions": "Couplings are for H = S·A·I, with the state's whole spin S, and include the sign of the isotope's magnetic moment. The isotropic part a is the contact term. The axial part b is half of the dipolar principal value of largest size, so an axial tensor has a + 2b along its axis and a − b across it. At g = 2, 28.0 MHz splits a line by 1 mT. Vzz is the electric field gradient's principal value of largest size, and η is |Vxx − Vyy|/|Vzz|. In the methods other than HSE06, b and Vzz are from the principal values whose axes lie nearest to HSE06's. An atom's spin is the net spin, in electrons, of all the space that is nearer to it than to any other atom, so a vacancy's is shared among its neighbours. The parts by angular momentum are those within its PAW sphere, which misses much of a diffuse orbital and can take in some of a neighbour's. Places are in Å from the defect's middle. They and the axes are in the Cartesian frame of the primitive cell below. A small v is a vacancy.", "notes": ["A small a of Zr is rough, and wasn't used in finding the point group. The couplings were calculated with VASP's fine grid doubled. "], "structure_in_HSE06": {"in_words": "One Ca lies on a 6-fold site of Ga, with 6 O at 2.15 to 2.31 Å. One Zr lies on a 6-fold site of Ga, with 6 O at 1.96 to 2.18 Å. Those two atoms are 3.15 Å apart.", "atoms_as_element_x_y_z_spin": ["Ca 0.00 -1.58 0.00 0.00", "Zr 0.00 1.58 0.00 0.00", "O 0.46 0.18 -1.29 0.00", "O 0.37 3.20 -1.17 0.00", "O -2.02 1.54 -0.34 0.00", "O -0.10 0.14 1.55 0.00", "O 2.01 1.58 0.74 0.00", "O -2.11 -1.49 -0.39 0.00", "O -0.14 3.16 1.49 0.00", "O 2.09 -1.52 0.83 0.00", "O -0.09 -3.23 1.52 0.00", "O 0.43 -3.38 -1.35 0.85"]}, "spin_on_all_atoms_by_element": {"HSE06": {"Ca": 0.0, "Ga": -0.01, "O": 1.02, "Zr": 0.0}, "DD-PBE0": {"Ca": 0.0, "Ga": -0.01, "O": 1.02, "Zr": 0.0}, "r²SCAN": {"Ca": 0.0, "Ga": -0.02, "O": 1.02, "Zr": 0.0}, "PBEsol": {"Ca": 0.0, "Ga": -0.01, "O": 1.02, "Zr": 0.0}}, "isotopes": {"⁴³Ca": {"I": "7/2", "γ/2π_MHz/T": -2.869, "Q_barn": -0.0408, "natural_abundance_percent": 0.135, "tests_on_radicals": {"with s-like spin": {"all_electron_a_in_HSE06_MHz": -299, "VASP's_error_percent": {"HSE06": 2, "r²SCAN": 3, "PBEsol": 3}}, "VASP's_error_in_b_in_HSE06_percent": -3}}, "⁹¹Zr": {"I": "5/2", "γ/2π_MHz/T": -3.975, "Q_barn": -0.176, "natural_abundance_percent": 11.22, "tests_on_radicals": {"with pure d spin": {"all_electron_a_in_HSE06_MHz": 241, "VASP's_error_percent": {"HSE06": 16, "r²SCAN": 58}}, "with s-like spin": {"all_electron_a_in_HSE06_MHz": -255, "VASP's_error_percent": {"HSE06": -12, "r²SCAN": -9, "PBEsol": -10}}, "VASP's_error_in_b_in_HSE06_percent": 0}}, "¹⁷O": {"I": "5/2", "γ/2π_MHz/T": -5.774, "Q_barn": -0.0256, "natural_abundance_percent": 0.038, "tests_on_radicals": {"with s-like spin": {"all_electron_a_in_HSE06_MHz": -275, "VASP's_error_percent": {"HSE06": 3, "r²SCAN": 15, "PBEsol": 6}}, "with pure p spin": {"all_electron_a_in_HSE06_MHz": -58.8, "VASP's_error_percent": {"HSE06": 5, "r²SCAN": 69, "PBEsol": 19}}, "VASP's_error_in_b_in_HSE06_percent": 2}}, "⁶⁹Ga": {"I": "3/2", "γ/2π_MHz/T": 10.248, "Q_barn": 0.171, "natural_abundance_percent": 60.108, "tests_on_radicals": {"with s-like spin": {"all_electron_a_in_HSE06_MHz": 1783, "VASP's_error_percent": {"HSE06": -1, "r²SCAN": -3, "PBEsol": 0}}, "with pure p spin": {"all_electron_a_in_HSE06_MHz": -310, "VASP's_error_percent": {"HSE06": 22, "r²SCAN": 31, "PBEsol": 5}}, "VASP's_error_in_b_in_HSE06_percent": -2}}}, "about_the_shells": "No symmetry was imposed on the runs. The approximate point group has those of the crystal's operations that keep the nearby atoms within 0.07 Å (0.2 Å in a flexible network, if its bonds match), and the main spins and their couplings within 15%, in HSE06 or on a mesh if one was run. Spins and tensors are averaged over it, since the supercell and its k-point often have less symmetry than the defect. Where they split like nuclei by more than that, the group found is too low. A shell is the nuclei of one element that lie about as far from the defect's middle and whose principal values match within about 5% of the largest, by symmetry or by chance. Its values are their mean, and its place, neighbours and axis are those of one of them. Only the defect's own atoms, those with the most spin and the most strongly coupled are given, and none that lies nearly as close to the defect's image in the next cell. The values are for one frozen structure, whose spin can be gathered on fewer atoms than ESR finds. A real centre that hops or tunnels between like distortions shows their average, and one on another of the host's sites may differ.", "approximate_point_group": "C1", "shells": [{"nucleus": "⁴³Ca", "count": 1, "role": "the defect's own", "place_Å": "0.00 -1.58 0.00", "from_the_nearest_atom_with_the_most_spin_Å": 2.29, "neighbours": "6 O at 2.15 to 2.31 Å", "spin_on_each_atom": {"HSE06": -0.001, "DD-PBE0": -0.001, "r²SCAN": -0.003, "PBEsol": -0.002}, "spin_in_its_sphere_in_HSE06": {"s": -0.001, "d": -0.001}, "isotropic_a_MHz": {"HSE06": 2.35, "DD-PBE0": 2.33, "r²SCAN": 2.78, "PBEsol": 2.17}, "axial_b_MHz": {"HSE06": -0.42, "DD-PBE0": -0.43, "r²SCAN": -0.28, "PBEsol": -0.15}, "principal_values_in_HSE06_MHz": [2.79, 2.74, 1.51], "axis_of_b_in_HSE06": "0.22 0.82 0.53", "quadrupole_coupling_eQVzz/h_MHz": {"HSE06": -3.54, "DD-PBE0": -3.58, "r²SCAN": -3.24, "PBEsol": -2.81}, "η_in_HSE06": 0.74}, {"nucleus": "⁹¹Zr", "count": 1, "role": "the defect's own", "place_Å": "0.00 1.58 0.00", "from_the_nearest_atom_with_the_most_spin_Å": 5.15, "neighbours": "6 O at 1.96 to 2.18 Å", "spin_on_each_atom": {"HSE06": 0.0, "DD-PBE0": 0.0, "r²SCAN": 0.0, "PBEsol": 0.0}, "isotropic_a_MHz": {"HSE06": 0.03, "DD-PBE0": -0.03, "r²SCAN": 0.12, "PBEsol": 0.12}, "axial_b_MHz": {"HSE06": -0.04, "DD-PBE0": -0.04, "r²SCAN": -0.04, "PBEsol": -0.05}, "principal_values_in_HSE06_MHz": [0.07, 0.07, -0.06], "quadrupole_coupling_eQVzz/h_MHz": {"HSE06": 12.2, "DD-PBE0": 12.2, "r²SCAN": 12.0, "PBEsol": 11.6}, "η_in_HSE06": 0.73}, {"nucleus": "¹⁷O", "count": 1, "role": "the one with the most spin in HSE06", "place_Å": "0.43 -3.38 -1.35", "neighbours": "2 Ga at 1.91 to 2.07 Å and 1 Ca at 2.29 Å", "spin_on_each_atom": {"HSE06": 0.845, "DD-PBE0": 0.858, "r²SCAN": 0.707, "PBEsol": 0.521}, "spin_in_its_sphere_in_HSE06": {"s": 0.013, "p": 0.673}, "isotropic_a_MHz": {"HSE06": -55.0, "DD-PBE0": -56.4, "r²SCAN": -90.7, "PBEsol": -24.5}, "core's_part_of_a_in_HSE06_MHz": 106, "axial_b_MHz": {"HSE06": -125, "DD-PBE0": -127, "r²SCAN": -107, "PBEsol": -76.3}, "principal_values_in_HSE06_MHz": [-306, 71.9, 68.7], "axis_of_b_in_HSE06": "0.99 -0.03 -0.11", "quadrupole_coupling_eQVzz/h_MHz": {"HSE06": -14.1, "DD-PBE0": -14.3, "r²SCAN": -11.3, "PBEsol": -7.03}, "η_in_HSE06": 0.59}, {"nucleus": "⁶⁹Ga", "count": 1, "place_Å": "-0.15 -3.08 -3.14", "from_the_nearest_atom_with_the_most_spin_Å": 1.91, "neighbours": "4 O at 1.80 to 1.91 Å", "spin_on_each_atom": {"HSE06": -0.005, "DD-PBE0": -0.005, "r²SCAN": -0.006, "PBEsol": -0.003}, "spin_in_its_sphere_in_HSE06": {"s": -0.004, "p": -0.009, "d": 0.005}, "isotropic_a_MHz": {"HSE06": -73.2, "DD-PBE0": -72.6, "r²SCAN": -73.8, "PBEsol": -55.3}, "axial_b_MHz": {"HSE06": 1.84, "DD-PBE0": 1.89, "r²SCAN": 1.45, "PBEsol": 1.5}, "principal_values_in_HSE06_MHz": [-76.0, -74.0, -69.5], "axis_of_b_in_HSE06": "-0.43 0.04 0.90", "quadrupole_coupling_eQVzz/h_MHz": {"HSE06": 37.1, "DD-PBE0": 37.6, "r²SCAN": 32.7, "PBEsol": 28.6}, "η_in_HSE06": 0.3}, {"nucleus": "⁶⁹Ga", "count": 1, "place_Å": "0.03 -4.71 0.19", "from_the_nearest_atom_with_the_most_spin_Å": 2.07, "neighbours": "6 O at 1.93 to 2.07 Å", "spin_on_each_atom": {"HSE06": -0.005, "DD-PBE0": -0.005, "r²SCAN": -0.006, "PBEsol": -0.004}, "spin_in_its_sphere_in_HSE06": {"s": -0.003, "p": -0.005}, "isotropic_a_MHz": {"HSE06": -43.9, "DD-PBE0": -43.3, "r²SCAN": -43.6, "PBEsol": -36.6}, "axial_b_MHz": {"HSE06": -0.61, "DD-PBE0": -0.6, "r²SCAN": -0.63, "PBEsol": -0.34}, "principal_values_in_HSE06_MHz": [-45.1, -43.8, -42.8], "quadrupole_coupling_eQVzz/h_MHz": {"HSE06": 15.0, "DD-PBE0": 15.3, "r²SCAN": 12.6, "PBEsol": 10.2}, "η_in_HSE06": 0.63}, {"nucleus": "¹⁷O", "count": 1, "place_Å": "2.77 -4.51 -2.31", "from_the_nearest_atom_with_the_most_spin_Å": 2.77, "neighbours": "3 Ga at 1.84 to 1.97 Å", "spin_on_each_atom": {"HSE06": 0.065, "DD-PBE0": 0.059, "r²SCAN": 0.105, "PBEsol": 0.12}, "spin_in_its_sphere_in_HSE06": {"s": 0.002, "p": 0.059}, "isotropic_a_MHz": {"HSE06": -14.1, "DD-PBE0": -13.9, "r²SCAN": -20.1, "PBEsol": -11.8}, "core's_part_of_a_in_HSE06_MHz": 9.64, "axial_b_MHz": {"HSE06": -11.6, "DD-PBE0": -10.8, "r²SCAN": -17.6, "PBEsol": -18.7}, "principal_values_in_HSE06_MHz": [-37.4, -2.65, -2.38], "axis_of_b_in_HSE06": "0.90 -0.32 -0.28", "quadrupole_coupling_eQVzz/h_MHz": {"HSE06": 4.19, "DD-PBE0": 4.27, "r²SCAN": 3.37, "PBEsol": 3.14}, "η_in_HSE06": 0.49}, {"nucleus": "¹⁷O", "count": 1, "place_Å": "-1.85 -4.51 -0.32", "from_the_nearest_atom_with_the_most_spin_Å": 2.74, "neighbours": "3 Ga at 1.86 to 1.95 Å", "spin_on_each_atom": {"HSE06": 0.043, "DD-PBE0": 0.04, "r²SCAN": 0.061, "PBEsol": 0.071}, "spin_in_its_sphere_in_HSE06": {"s": 0.001, "p": 0.039}, "isotropic_a_MHz": {"HSE06": -8.91, "DD-PBE0": -9.06, "r²SCAN": -10.5, "PBEsol": -5.87}, "core's_part_of_a_in_HSE06_MHz": 6.37, "axial_b_MHz": {"HSE06": -7.95, "DD-PBE0": -7.59, "r²SCAN": -10.7, "PBEsol": -11.5}, "principal_values_in_HSE06_MHz": [-24.8, -1.12, -0.79], "axis_of_b_in_HSE06": "0.73 0.38 -0.57", "quadrupole_coupling_eQVzz/h_MHz": {"HSE06": 6.73, "DD-PBE0": 6.74, "r²SCAN": 6.21, "PBEsol": 5.91}, "η_in_HSE06": 0.14}, {"nucleus": "⁶⁹Ga", "count": 1, "place_Å": "3.12 -6.05 -3.49", "from_the_nearest_atom_with_the_most_spin_Å": 4.35, "neighbours": "6 O at 1.94 to 2.08 Å", "spin_on_each_atom": {"HSE06": 0.0, "DD-PBE0": 0.0, "r²SCAN": 0.0, "PBEsol": 0.0}, "spin_in_its_sphere_in_HSE06": {"d": 0.001}, "isotropic_a_MHz": {"HSE06": -9.46, "DD-PBE0": -8.52, "r²SCAN": -15.2, "PBEsol": -12.4}, "axial_b_MHz": {"HSE06": 0.78, "DD-PBE0": 0.75, "r²SCAN": 0.86, "PBEsol": 0.79}, "principal_values_in_HSE06_MHz": [-10.4, -10.1, -7.9], "axis_of_b_in_HSE06": "-0.14 0.79 0.60", "quadrupole_coupling_eQVzz/h_MHz": {"HSE06": 12.0, "DD-PBE0": 12.0, "r²SCAN": 11.7, "PBEsol": 11.6}, "η_in_HSE06": 0.27}], "agreement_between_methods": {"about": "Each is against HSE06. The overlap is 1 − Σ|s − s′|/Σ(|s| + |s′|) over all atoms, and is 1 where their spins are the same. The counts and the mean are over the shells above that have a principal value of 5 MHz or more in HSE06, and the mean is of the changes' sizes, in the principal value whose axis lies nearest to that of HSE06's largest. DD-PBE0 has nearly HSE06's share of exact exchange in this host, so their agreement is little test.", "DD-PBE0": {"overlap_of_the_atoms'_spins": 0.99, "shells_with_the_same_sign_of_a": "6 of 6", "same_strongest_shell": true, "mean_change_in_the_largest_principal_value_percent": 3}, "r²SCAN": {"overlap_of_the_atoms'_spins": 0.86, "shells_with_the_same_sign_of_a": "6 of 6", "same_strongest_shell": true, "mean_change_in_the_largest_principal_value_percent": 22}, "PBEsol": {"overlap_of_the_atoms'_spins": 0.68, "shells_with_the_same_sign_of_a": "6 of 6", "same_strongest_shell": true, "mean_change_in_the_largest_principal_value_percent": 27}}, "host_crystal": {"space_group": "C2/m", "primitive_cell_Å": ["0.0000 3.0398 0.0000", "-1.3888 0.0000 5.6410", "6.1283 -1.5199 0.0022"], "supercell_matrix": [[-2, -2, -1], [-4, 1, 0], [1, -1, -2]], "nearest_image_Å": 12.6}, "run_times": ["a rough start in PBEsol or PBEsol+U, an HSE06 relaxation, and the couplings in HSE06 and then in the three other methods, in VASP (170 atoms): 10,432 s on 32 vCPUs (AMD EPYC)."]}